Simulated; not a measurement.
{"formula": "KSnCl3", "space_group": "R3c", "property": "relaxed structure and formation energy", "method": {"name": "r²SCAN+rVV10", "program": "dft"}, "notes": ["A learned potential took the relaxation's first steps, and DFT finished it. No distortion of lower symmetry was looked for, except any that an order of spins or orbitals brings, so the crystal may be unstable against one.", "The values with spin–orbit coupling rest on a further run, with no atom moved. All the others leave it out.", "The hull is built from a list of measured and predicted phases of these elements, in the same method. Most of those were relaxed by a learned potential and then loosely by DFT, which in a few left the potential's cell as it was.", "The formation energy is relative to bcc K, grey Sn and Cl₂ molecules.", "The gap of a halide in r²SCAN+rVV10 is typically 25 to 35% too narrow, by our tests.", "With spin–orbit coupling a gap in r²SCAN+rVV10 is usually too narrow, so it needn't be nearer the real one than the gap without."], "caution": "Some of these results are doubtful; see the notes after them.", "structure": {"cell": {"a": 8.018, "c": 16.477}, "sites": [["K", "6a", 0, 0, 0], ["Sn", "6a", 0, 0, 0.244], ["Cl", "18b", 0.0834, 0.4, 0.3168]], "relaxed_in": "r²SCAN+rVV10", "before_relaxation": {"source": "a calculated one, made by putting other elements into a structure from the Materials Project or the Crystallography Open Database and relaxing it with the learned potential PET-OMat", "space_group": "R3c", "cell": {"a": 7.964, "c": 19.136}, "sites": [["K", "6a", 0, 0, 0], ["Sn", "6a", 0, 0, 0.211], ["Cl", "18b", 0.0807, 0.3867, 0.2963]]}}, "values": {"formation_energy_eV_per_atom": -1.644, "energy_above_hull_meV_per_atom": 26, "cohesive_energy_eV_per_atom": 3.31, "band_gap_eV": 3.73, "gap_is_direct": true, "least_direct_gap_eV": 3.73, "density_g_per_cm3": 2.87, "volume_Å3_per_atom": 30.58, "magnetic_order": "none", "formation_energy_with_spin_orbit_eV_per_atom": -1.638, "band_gap_with_spin_orbit_eV": 3.5, "least_direct_gap_with_spin_orbit_eV": 3.5, "dimensions_of_bonding": 3, "is_polar": true, "nearest_neighbours_Å": {"Sn–Cl": 2.59, "K–Cl": 3.12}, "neighbours": {"K": "6 Cl (3 at 3.12 and 3 at 3.23 Å)", "Sn": "6 Cl (3 at 2.59 and 3 at 3.17 Å) [SnCl₃ trigonal pyramid]", "Cl": "2 Sn at 2.59 and 3.17 Å and 2 K at 3.12 and 3.23 Å"}, "lowest_mixture_of_other_formulas": [{"formula": "KSn2Cl5", "space_group": "I4/mcm", "share_of_atoms": 0.533, "formation_energy_eV_per_atom": -1.514, "structure_is_from": "the Materials Project"}, {"formula": "K2SnCl4", "space_group": "Cc", "share_of_atoms": 0.467, "formation_energy_eV_per_atom": -1.847, "structure_is_by_analogy": true}], "energy_above_that_mixture_meV_per_atom": 26}, "notes_on_the_results": {"notes": ["The crystal's relaxation moved far from the starting structure.", "Through its 6 Cl, Sn shares corners with 6 Sn (Sn–Cl–Sn 138°). That count leaves out K.", "Another structure of this formula, one built by analogy in space group Pnma, lies 24 meV per atom below the crystal. That structure has a formation energy of −1.668 eV per atom and 27.5 Å³ per atom, and is listed with 20 atoms in its primitive cell. On its own mesh of k-points, that structure's gap is 3.4 eV in r²SCAN+rVV10.", "No moments survive from a start with parallel spins.", "The band gap is direct, at Γ."], "on_the_method": {"known_error": "On compounds with a large volume per atom in our tests, it missed measured formation enthalpies by 0.06 eV per atom and volumes by 1.7% on average. Its competing phases and elements may have used any of our builds. Put on one zero, their energies agreed within 0.13 meV per atom in nine of ten, but about one magnetic run in fifty ended in another state."}}, "run_times": {"relaxation_and_ground_state": ["The learned potential PET-MAD, first guess at the structure, which DFT may not use (10 atoms): 18 s on 4 vCPUs (AMD EPYC).", "r²SCAN+rVV10 single point, 3 runs (10 atoms): from 9 s (3×3×3 k-mesh) to 27 s (3×3×3 k-mesh, spin-polarised) on 4 vCPUs (Intel Xeon), summing to 59 s.", "r²SCAN+rVV10 relaxation, 2 runs (10 atoms): 15 s (50 k-points, 2 steps) and 28 s (3×3×3 k-mesh, 9 steps) on 4 vCPUs (Intel Xeon).", "r²SCAN+rVV10 single point with band energies, 5 runs (10 atoms, 50 k-points): from 16 s (bands at 10 k-points) to 33 s (bands at 42 k-points) on 4 vCPUs (Intel Xeon), summing to 1.9 min.", "r²SCAN+rVV10+SOC single point with band energies, 2 runs (10 atoms, 3×3×3 k-mesh): 5 s (bands at 10 k-points) and 5 s (with a search for the band edges over many further k-points) on 16 vCPUs (AMD EPYC).", "Together these used 18 vCPU-minutes."]}}